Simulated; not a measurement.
{"formula": "Pb2TiO(SeO3)2ClF", "space_group": "P2_1", "property": "Pockels effect", "method": {"name": "r²SCAN perturbation theory for χ⁽²⁾, the Raman tensors, the Born charges and the vibrations at Γ, in a clamped cell at 0 K and at low optical frequency", "program": "The DFT code, with our own scripts for combining those by Veithen, Gonze and Ghosez's formula", "known_error": "In our tests on ten bulk crystals with gaps over 1.5 eV in r²SCAN, a main entry was typically 16% from the measured one and 0.6 to 1.3 times it, but three or four times off against films of AlN and GaN, and other entries were rougher."}, "notes": ["r is in Voigt's notation, with x along a, y along b and z normal to both. Symmetry gives the entries that aren't listed, and all change sign in the inverted crystal.", "Each largest value is over all polarisations of the light and directions of the field. The field's sense, which isn't given, is the one that makes r positive, and its parts' signs follow that.", "A field E changes the refractive index n by −n³rE/2.", "The electrons' and the ions' parts are given for the six largest entries only.", "Where a cation has a lone pair, as Pb, Bi and Sn can, r²SCAN can greatly overstate the polar distortion, as it did in PbTiO₃ and Sn₂P₂S₆.", "The values leave out spin–orbit coupling.", "The remaining notes are on the crystal's structure and ground state.", "The gap in r²SCAN is typically 20 to 30% too narrow, by our tests."], "structure": {"cell": {"a": 8.363, "b": 5.38, "c": 10.792, "beta": 111.65}, "sites": [["Pb", "2a", 0.1668, 0, 0.1889], ["Pb", "2a", 0.2944, 0.5405, 0.5033], ["Ti", "2a", 0.3492, 0.5441, 0.9555], ["Se", "2a", 0.125, 0.0386, 0.8073], ["Se", "2a", 0.4902, 0.5451, 0.278], ["Cl", "2a", 0.1238, 0.0624, 0.4465], ["O", "2a", 0.0886, 0.5904, 0.2651], ["O", "2a", 0.1228, 0.7686, 0.892], ["O", "2a", 0.1689, 0.2599, 0.9312], ["O", "2a", 0.3246, 0.6095, 0.1293], ["O", "2a", 0.4169, 0.2965, 0.337], ["O", "2a", 0.4414, 0.7715, 0.3701], ["O", "2a", 0.4714, 0.8382, 0.9637], ["F", "2a", 0.3241, 0.4824, 0.7772]], "relaxed_in": "r²SCAN", "starting_structure": "a measured one from the Crystallography Open Database"}, "values": {"largest_r_pm_per_V": 15.9, "largest_n3r_pm_per_V": 161, "largest_n3r_over_the_permittivity_along_the_field_pm_per_V": 3.85, "of_the_largest_r": {"light_polarised": "along b", "field": "along b", "electrons_part_pm_per_V": 0.28, "ions_part_pm_per_V": 15.6, "clamped_permittivity_along_the_field": 45.5, "vibrations_that_give_most": [{"frequency_cm-1": 92, "part_pm_per_V": 3.61, "kinetic_energy": "58% on Cl and 23% on O"}, {"frequency_cm-1": 146, "part_pm_per_V": 3.07, "kinetic_energy": "32% on Cl, 26% on O, 19% on Se and 16% on Ti"}, {"frequency_cm-1": 173, "part_pm_per_V": 2.33, "kinetic_energy": "35% on Se, 31% on O, 15% on Ti and 15% on F"}]}, "of_the_largest_n3r_over_the_permittivity": {"light_polarised": "at θ = 82° from z and φ = 91° from x", "field": "at θ = 62° from z and φ = 133° from x", "refractive_index": 2.161, "r_pm_per_V": 10.5, "electrons_part_pm_per_V": 0.27, "ions_part_pm_per_V": 10.2, "clamped_permittivity_along_the_field": 27.5, "vibrations_that_give_most": [{"frequency_cm-1": 92, "part_pm_per_V": 2.3, "kinetic_energy": "58% on Cl and 23% on O"}, {"frequency_cm-1": 146, "part_pm_per_V": 1.95, "kinetic_energy": "32% on Cl, 26% on O, 19% on Se and 16% on Ti"}]}, "r_pm_per_V": {"r22": -15.9, "r32": -5.92, "r12": -2.73, "r52": 1.54, "r43": -1.32, "r41": 0.94, "r61": -0.28, "r63": 0.2}, "electrons_parts_pm_per_V": {"r22": -0.28, "r32": -0.45, "r12": -0.01, "r52": 0.2, "r43": -0.39, "r41": 0.15}, "ions_parts_pm_per_V": {"r22": -15.6, "r32": -5.47, "r12": -2.72, "r52": 1.34, "r43": -0.93, "r41": 0.79}, "refractive_indices_for_light_polarised": {"at θ = 60° from z and φ = 180° from x": 1.957, "at θ = 30° from z and φ = 0° from x": 2.061, "along b": 2.164}}, "ground_state": {"method": "r²SCAN", "program": "dft", "energy_above_hull_meV_per_atom": 0, "magnetic_order": "none"}, "notes_on_the_results": {"notes": ["The electrons' response keeps r²SCAN's own gap, which is about 2.8 eV on its k-mesh, though a mesh can miss the band edges. The cell is clamped, as above its acoustic resonances, so the part that a piezoelectric strain adds is left out.", "The product n³r is largest for about the same light and field as r."]}, "run_times": {"this_property": ["r²SCAN DFPT Raman tensors and χ⁽²⁾ with their ground state (28 atoms, 45 k-points, further k-points of its own for the field's response): 6.2 min on 16 vCPUs (Intel Xeon).", "r²SCAN DFPT Γ-point phonons, permittivity and Born charges with their ground state (28 atoms, 36 k-points, further k-points of its own for the field's response): 1.8 min on 16 vCPUs (AMD EPYC).", "Together these used 2.1 vCPU-hours."]}}